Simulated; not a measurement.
{"formula": "LiTaO3", "space_group": "R3c", "property": "a dopant's or impurity's charge states, levels and formation energy", "of": {"defect": "La on Li's site"}, "series": ["Guests on Li's site in LiTaO3 (R3c)", "La on Li's site in different crystals"], "results": {"r²SCAN": {"method": {"name": "r²SCAN supercell at one k-point, searched from several starting structures in PBEsol, corrected for its size, and set against HSE06's band edges, with the energies of the states that are stable or nearly so from a larger supercell of 190 atoms", "program": "VASP 6.6.1 for the supercells and the alignment of the band edges, and our DFT code for the host's permittivities, gap in HSE06 and competing phases, with our own scripts for the search, the relaxations and the size correction", "known_error": "As it's run here, against 16 measured levels of s and p elements on a site (12 in Si or Ge), this method was 0.09 eV off on average, or 7% of the gap (34% at worst), where guessing mid-gap is 31% off. That passed our mark. It gave no value for 2 more. The tests of the method as it's run here weren't blind: the calculation, and our rules for which values count, were refined after results on those cases had been seen, though nothing was fitted to them. Formation energies were checked only for 8 interstitial 3d metals in Si, and were 0.43 eV (16%) from measured ones on average, and mostly too low.", "formation_energies": "They are VASP's, all lowered by 0.02 eV, which is our DFT code's difference from it on single points at a charge of +2, each with its own elements. That is because VASP's PAW files here are lighter."}, "values": {"host_band_gap_in_HSE06_eV": 5.44, "stable_charges": [2, 1], "further_charges_may_be_stable": true, "transition_levels": [{"charges": "+2/+1", "above_valence_band_eV": null, "below_conduction_band_eV": null}], "formation_energy_with_fermi_level_at_valence_band_top_eV": {"+2": -6.88, "+1": null}, "formation_energy_with_fermi_level_in_mid_gap_eV": -1.44, "growth_for_these_energies": {"favours_the_defect": "most", "chemical_potentials_from_elements_at_0_K_eV": {"La": -3.24, "Li": -1.27}, "in_equilibrium_with": ["solid LiTaO₂ (structure by analogy)", "solid LaTaO₄ from the Materials Project"]}, "unpaired_electrons": {"+2": 0, "+1": 1}}, "bader_charges": {"method": "Bader's partition of r²SCAN's density in our DFT code, on VASP's structures and spins, in units of e. They are usually much smaller than formal charges.", "by_the_cell's_charge": {"+2": {"guest": 2.12, "atom_that_it_replaces": 0.91, "nearest_neighbours": [{"element": "O", "count": 6, "mean_charge": -1.31, "in_the_perfect_crystal": -1.32}]}}}, "second_code": {"method": "Our DFT code repeated the stable states in r²SCAN as single points on VASP's structures and spins, with its own PAW files and its own energies of the elements. It then searched each for a lower electronic state, with the spin free and the atoms held. The structures, the band edges, any change in a larger supercell and any hydrogen-like estimate are taken from the first calculation, so those aren't checked. For a localised carrier only the closed shell at its structure was repeated, since its energy is taken from that.", "formation_energy_from_the_elements_in_mid_gap": {"VASP_eV": -3.39, "dft_eV": -3.41, "difference_as_percent": -0.5}, "search_by_charge": {"+2": "It found no state more than 0.05 eV lower."}}}, "HSE06": {"method": {"name": "HSE06 supercell at one k-point, with the atoms relaxed from where r²SCAN left them after a search in PBEsol, and corrected for its size, with r²SCAN's changes of energy in a larger supercell of 190 atoms", "program": "Our DFT code, after the semilocal runs in VASP 6.6.1, with our own scripts for the search, the relaxations and the size correction", "known_error": "As it's run here, against 18 measured levels of s and p elements on a site (13 in Si or Ge), this method was 0.08 eV off on average, or 9% of the gap (36% at worst), and mostly too high, where guessing mid-gap is 32% off. That passed our mark. The tests of the method as it's run here weren't blind: the calculation, and our rules for which values count, were refined after results on those cases had been seen, though nothing was fitted to them."}, "values": {"host_band_gap_eV": 5.43, "stable_charges": null, "transition_levels": [{"charges": "+2/+1", "above_valence_band_eV": null, "below_conduction_band_eV": null}, {"charges": "+1/0", "above_valence_band_eV": null, "below_conduction_band_eV": null}]}}, "DD-RSH-CAM": {"method": {"name": "DD-RSH-CAM supercell at one k-point, with the atoms relaxed from where r²SCAN left them after a search in PBEsol, and corrected for its size, with r²SCAN's changes of energy in a larger supercell of 190 atoms", "program": "Our DFT code, after the semilocal runs in VASP 6.6.1, with our own scripts for the search, the relaxations and the size correction", "known_error": "As it's run here, against 16 measured levels of s and p elements on a site (13 in Si or Ge), this method was 0.10 eV off on average, or 10% of the gap (42% at worst), and mostly too high, where guessing mid-gap is 31% off. That passed our mark. It gave no value for 2 more. The tests of the method as it's run here weren't blind: the calculation, and our rules for which values count, were refined after results on those cases had been seen, though nothing was fitted to them."}, "values": {"host_band_gap_eV": 6.54, "stable_charges": [2, 1, 0], "further_charges_may_be_stable": true, "transition_levels": [{"charges": "+2/+1", "above_valence_band_eV": 5.88, "below_conduction_band_eV": 0.66}, {"charges": "+1/0", "above_valence_band_eV": null, "below_conduction_band_eV": null}], "capture_of_a_carrier": {"charge_before": 1, "captures": "hole", "zero_phonon_line_eV": 5.88, "relaxation_energy_eV": 0.86, "mean_phonon_energy_meV": 87, "huang_rhys_factor": 9.9, "classical_barrier_to_nonradiative_capture_eV": 7.3, "emission_peak_if_radiative_eV": 5.02, "emission_width_at_300_K_eV": 0.67}}}}, "agreement": "The functionals r²SCAN and DD-RSH-CAM agree that this defect can turn positive (a donor level), but not on its charges: in r²SCAN it is stable at a charge of +2 and +1; in DD-RSH-CAM at +2, +1 and 0. A level counts here however deep it is, and needn't dope the crystal. In r²SCAN a state at a disputed charge isn't counted, so that difference may not be real. Further charges may be stable in each. The defect has no settled list of charges in HSE06. No level has a value in two of them. Levels that aren't settled in r²SCAN, HSE06 and DD-RSH-CAM are left out of this comparison, and may differ more. These results aren't independent: the hybrids start from r²SCAN's structures and spins, or from each other's, and try no other charge, and r²SCAN takes HSE06's band edges.", "formation_energy_from_the_elements_in_mid_gap": {"about": "The guest comes from its element at 0 K, and any atom that it replaces returns to its own, so no compound limits their chemical potentials. The Fermi level is in the middle of HSE06's gap, and each method has its own lowest charge there. The elements have r²SCAN's structures and magnetic orders in each method, but for weak moments and moves worth under 0.05 eV, and any change that r²SCAN found in a larger supercell is added in each. Unless it's noted otherwise, the r²SCAN and rev-vdW-DF2 values are VASP's, shifted by our DFT code's difference from it on single points in r²SCAN. The HSE06 value comes from the same code and supercells as its levels, with no dispersion forces. The rev-vdW-DF2 value comes from single points in VASP on r²SCAN's structures and spins, at each charge within 0.5 eV of the lowest in r²SCAN. HSE06's and rev-vdW-DF2's formation energies haven't been checked against measurements. HSE06's value rests on elemental La, and a hybrid is poorly suited to a metal with partly filled d bands.", "r²SCAN": {"program": "VASP, shifted towards our DFT code", "charge": 2, "energy_eV": -3.41}, "HSE06": {"program": "our DFT code", "charge": 2, "energy_eV": -3.52, "by_charge_with_fermi_level_at_valence_band_top_eV": {"+2": -8.95}}, "rev-vdW-DF2": {"program": "VASP, shifted towards our DFT code", "charge": 2, "energy_eV": -3.11}, "agreement": {"on_the_sign": "they agree", "spread_eV": 0.41, "spread_as_percent_of_the_mean_size": 12}}, "explaining_quantities": {"about": "These are for the first supercell, and the charges that came out stable, except those whose energy is only an estimate. Each functional relaxes from the last one's structure, and stops once it's predicted to gain under 8 meV more (16 in r²SCAN, after its first step), so distances may be a few hundredths of an Å off its own minimum, or still the last one's. One k-point can split bonds that should be equal, by as much as 6% for a soft centre in a narrow gap, and so a splitting of that size doesn't show a real distortion. A guest's move off its site may be false too. Orbitals are Kohn–Sham ones at the supercell's one k-point, which misses the band edges, and count from that functional's own valence-band top with no correction for the cell's charge, so they aren't transition levels. The nearest atoms needn't all be bonded.", "host_band_edges_on_r²SCAN's_structure_with_the_mean_potentials_aligned": {"r²SCAN": {"valence_band_top_eV": 0.0, "conduction_band_bottom_eV": 4.33}, "HSE06": {"valence_band_top_eV": -0.72, "conduction_band_bottom_eV": 4.71}}, "host_static_permittivity_in_r²SCAN_principal_values": [34.2, 39.5, 39.5], "r²SCAN": {"moments_and_shares": "within VASP's atomic spheres", "nearest_atoms_of_the_replaced_atom_Å": {"O": [2.03, 2.03, 2.03, 2.27, 2.28, 2.28]}, "by_charge": {"+2": {"nearest_atoms_Å": {"O": [2.26, 2.26, 2.27, 2.59, 2.6, 2.6, 2.78, 2.78, 2.78]}, "guest_off_its_site_Å": 0.52, "largest_move_of_a_host_atom_Å": 0.33, "the_cell's_moment_μB": 0, "highest_filled_orbital": {"eV": 0.07, "percent_on_the_guest": 3}, "lowest_empty_orbital": {"eV": 4.37, "percent_on_the_guest": 2}}, "+1": {"is_settled": false, "nearest_atoms_Å": {"O": [2.24, 2.27, 2.29, 2.56, 2.58, 2.63, 2.79]}, "guest_off_its_site_Å": 0.47, "largest_move_of_a_host_atom_Å": 0.4, "percent_of_the_trapped_carrier_on_the_guest": 6}}}, "HSE06": {"moments_and_shares": "Hirshfeld's and Voronoi's, in our DFT code", "nearest_atoms_of_the_replaced_atom_Å": {"O": [2.04, 2.04, 2.05, 2.28, 2.28, 2.29]}, "by_charge": {"+2": {"is_settled": false, "nearest_atoms_Å": {"O": [2.25, 2.26, 2.26, 2.58, 2.59, 2.59, 2.77, 2.77, 2.77]}, "guest_off_its_site_Å": 0.51, "largest_move_of_a_host_atom_Å": 0.31, "the_cell's_moment_μB": 0, "highest_filled_orbital": {"eV": 0.06, "percent_on_the_guest": 2}, "lowest_empty_orbital": {"eV": 5.52, "percent_on_the_guest": 1}}}}, "DD-RSH-CAM": {"moments_and_shares": "Hirshfeld's and Voronoi's, in our DFT code", "nearest_atoms_of_the_replaced_atom_Å": {"O": [2.06, 2.06, 2.06, 2.28, 2.29, 2.3]}, "by_charge": {"+2": {"nearest_atoms_Å": {"O": [2.26, 2.26, 2.27, 2.58, 2.59, 2.59, 2.76, 2.76, 2.77]}, "guest_off_its_site_Å": 0.5, "largest_move_of_a_host_atom_Å": 0.3, "the_cell's_moment_μB": 0, "highest_filled_orbital": {"eV": 0.06, "percent_on_the_guest": 2}, "lowest_empty_orbital": {"eV": 6.66, "percent_on_the_guest": 1}}, "+1": {"nearest_atoms_Å": {"O": [2.26, 2.27, 2.27, 2.56, 2.59, 2.61, 2.78, 2.82]}, "guest_off_its_site_Å": 0.45, "largest_move_of_a_host_atom_Å": 0.37, "the_cell's_moment_μB": 1, "moment_on_the_guest_μB": 0.04, "highest_filled_orbital": {"eV": 5.15, "percent_on_the_guest": 2}, "lowest_empty_orbital": {"eV": 6.62, "percent_on_the_guest": 0}}}}}, "structure": {"host": {"relaxed_in": "r²SCAN", "relaxed_by": "our DFT code", "cell": {"a": 5.137, "c": 13.801}, "sites": [["Li", "6a", 0, 0, 0], ["Ta", "6a", 0, 0, 0.2171], ["O", "18b", 0.0471, 0.3436, 0.286]], "starting_structure": "a measured one from the Crystallography Open Database"}, "defect_in_r²SCAN": {"supercell_vectors_Å": [[5.137, -8.898, 0.0], [-5.137, -8.898, 0.0], [-5.137, -2.966, -9.201]], "the_16_nearest_atoms_from_the_guest_by_charge_Å": {"+2": [["O", -1.17, 1.92, -0.18], ["O", -1.07, -1.98, -0.18], ["O", 2.26, 0.06, -0.19], ["O", 0.57, -1.46, 2.06], ["O", 0.98, 1.22, 2.07], ["O", -1.55, 0.24, 2.07], ["O", -1.57, -0.21, -2.28], ["O", 0.61, 1.47, -2.28], ["O", 0.98, -1.26, -2.28], ["O", -3.14, 0.02, -0.11], ["O", 1.57, -2.74, -0.11], ["O", 1.6, 2.72, -0.11], ["Ta", 0.03, 3.13, -1.15], ["Ta", -2.68, 1.58, 1.22], ["Ta", 2.71, 1.53, 1.22], ["Ta", -2.72, -1.56, -1.15]], "+1, not settled": [["O", 2.22, 0.02, -0.31], ["O", -1.26, 1.87, -0.24], ["O", -1.15, -1.97, -0.23], ["O", 0.48, -1.5, 2.02], ["O", 0.85, 1.23, 2.1], ["O", -1.67, 0.2, 2.02], ["O", 0.53, 1.43, -2.34], ["O", 0.87, -1.31, -2.37], ["O", -1.67, -0.24, -2.34], ["O", 1.5, 2.69, -0.18], ["O", 1.47, -2.78, -0.16], ["Ta", 2.61, 1.44, 1.11], ["O", -3.26, -0.01, -0.18], ["Ta", 2.61, -1.62, -1.23], ["Ta", -0.08, 3.09, -1.21], ["Ta", -0.12, -3.14, 1.15]]}}}, "notes": {"on all the methods": ["Charges from +3 to 0 were calculated, in a supercell of 80 atoms whose images lie 10.3 Å apart. There, at one mean-value k-point, away from Γ, VASP relaxed 18 defect structures with PBEsol, and then, with r²SCAN, the best at each charge that the defect held. A relaxation stops, often at its first step in the second functional, once it is predicted to gain under 4 meV more in the first or 8 meV in the second (16 after its first step), and that gain is counted. One that runs out of steps may have up to 50 meV left. The size correction (after Kumagai and Oba) uses a static permittivity of 34 to 39 by axis. Of the structures in PBEsol, 4 began from random distortions, at a charge of +2. Where PBEsol left other forms near the best there, the lowest few were relaxed in r²SCAN too. That stage found no clearly lower state that is counted.", "Only the nearest neighbours are listed, so longer bonds may be left out.", "Every value leaves out spin–orbit coupling, which in r²SCAN narrows the host's gap by 0.12 eV (3%).", "The host was relaxed with its symmetry kept. On a coarser k-mesh that both codes took, VASP's gap with the supercell's PAW files differs from our DFT code's in HSE06 by −0.098 eV (−1.8%), and in DD-RSH-CAM by −0.198 eV (−3.0%). The conduction-band bottom is set by our DFT code's gap, so depths below it from VASP's cells would change by as much against VASP's own.", "DD-RSH-CAM's share of exact exchange comes from the electronic permittivity in r²SCAN, and wasn't made self-consistent. Fitted to the screening in the random-phase approximation on r²SCAN's bands, its inverse range is 1.42 Å⁻¹.", "The search can still miss a lower structure. In 91 settled defects of a random sample, twelve further random starting structures at each charge that they held lowered the least energy at some Fermi level by over 0.1 eV in 11, in r²SCAN's first supercell. The median of those falls was 0.4 eV (17% of the gap), and the largest 1.9 eV. Counting unstable charges too, 27 of 424 states fell by over 0.1 eV. This record's values include no such further random structures.", "To scale any error here, 0.1 eV is 1.8% of this crystal's gap in HSE06. The tests and other runs of ours that the methods' notes cite mostly used earlier builds of the programs."], "on r²SCAN": ["Aligned by the mean electrostatic potential, HSE06's valence-band top lies 0.72 eV below r²SCAN's, and its conduction-band bottom 0.38 eV above r²SCAN's, whose gap is 4.33 eV with the supercell's settings. Unless it is said below, a deep level stays put while those edges move, so its depth changes by that edge's shift.", "With r²SCAN, VASP also relaxed the states that are stable or nearly so in a larger supercell, of 190 atoms whose images lie 13.7 Å apart, and corrected them likewise. That changed their energies by +0.06 eV at +2 and −0.11 eV at +1 with the electron trapped. The results include those changes, while the structures are the first cell's. Any other charge takes the change of the nearest one that was repeated without a trapped carrier. Counting from the valence-band top, the first cell alone gave (+2/+1) at 5.11 eV; (+1/0) not settled. Not all of that is settled. A still larger cell might move (+2/+1) by up to as much again, either way.", "It isn't known whether the defect can turn negative.", "At a charge of +2, it has 6 O at 2.26 to 2.60 Å, where Li had 6 O at 2.04 to 2.28 Å, and lies 0.5 Å off the site. At a charge of +1 the defect has the localised electron. 49% of its orbital is on one Ta, with 9% on another Ta and 6% on one La nearby. The first Ta's 6 bonds to O, of 1.89 to 2.10 Å, change by between −0.03 and +0.09 Å.", "The following capture's numbers are only for information, and aren't settled, since the energy of one of its two charges isn't. At a charge of +1 the defect can capture a hole from the valence-band top, which frees 4.94 eV. Its luminescence isn't settled, since its relaxation energy depends too much on the supercell, so these numbers are only for information. The atoms then move, by 2.2 amu^½ Å in mass-weighted distance, and give 0.58 eV to phonons, so the emission peaks at 4.36 eV. That relaxation includes its change of −0.46 eV from the first supercell to the larger one in r²SCAN. Of the first supercell's 1.04 eV, 0.40 eV is the correction for the cell's size, mostly for the ions' polarisation beyond it. The motion and its forces are only those within the cell. By the forces that set off that motion, the phonons' mean energy is 82 meV, and so the Huang–Rhys factor is 7.1. That makes the band 0.51 eV wide at half its height in the cold, and 0.54 eV at 300 K. The two states' parabolas cross 8.2 eV up, which is the classical barrier to capture without light. Any error in HSE06's gap passes into these energies.", "Where La has a partly filled d or f shell, its levels are less sure, since r²SCAN misplaces such a shell.", "At a charge of +1 the electron is loosely trapped. In our tests such ones came out up to 1.1 eV deeper than in HSE06, so that charge's energy and levels aren't settled. Whether a charge more negative than +1 is stable isn't known, since that turns on an energy that this method can't give.", "These numbers aren't settled, and are only for information. With the Fermi level at the valence-band top, the formation energy came out at −1.94 eV at a charge of +1 and 3.48 eV or less at 0. A bound isn't a run's energy, but that of the next charge with a weakly bound carrier added. A localised carrier's energy is from an orbital of the distorted cell without it, and moves with its band edge from r²SCAN to HSE06. Counted from the valence-band top, the runs put the level (+2/+1) at 4.94 eV.", "O₂ is taken as no richer than at 1000 K and 1 bar, and all else is at 0 K. With the Fermi level less than 3.44 eV above the valence-band top its energy is below zero, so it would form until it had pushed the Fermi level back.", "In such a compound of Ta, HSE06's gap may be too wide as well as too narrow, and the levels' depths err with it. The edges' error also passes into the formation energies of charged states, and of those with a shallow or localised carrier.", "The chemical potentials rest on energies at 0 K in r²SCAN, by our DFT code, of the elements, the host and any competing phases, each relaxed within its symmetry and searched for lower magnetic states in small cells. Those phases were picked from lists of known and predicted crystals by earlier calculations and learned potentials' estimates, so one may have been missed. Unmeasured cells that seem to be only the host with a little of the guest weren't counted.", "The formation energy depends only on the difference between the two chemical potentials, and other pairs may give the same.", "The potentials depend on a compound of which our lists have no measured structure. If it isn't really so stable, the defect would usually cost less."], "on HSE06": ["Our DFT code then relaxed the perfect cell and two of the defect's structures in HSE06, on the same lattice. The perfect cell's atoms moved by up to 0.02 Å, which gained 0.08 eV, and the defect's structures were given the same moves beforehand. The valence-band top and the gap of 5.43 eV are HSE06's by our DFT code for the crystal's own cell, whose atoms were relaxed likewise, but on a k-mesh and with its symmetry kept. That narrowed the gap by 0.01 eV.", "At each structure's end our DFT code searched for a lower electronic state, with the net spin free. The atoms were held in that search, so it can miss a state that is lower only once they have moved. For the states that count it found none more than 0.03 eV lower.", "With r²SCAN, VASP also relaxed the states that are stable or nearly so in a larger supercell, of 190 atoms whose images lie 13.7 Å apart, and corrected them likewise. That changed their energies by +0.06 eV at +2 and −0.11 eV at +1. HSE06 wasn't run in that cell, and its energies at those charges are given the same changes. A still larger cell might move a level by up to as much again, either way. Any other charge takes the change of the nearest one that was repeated without a trapped carrier. Where its own electron is spread and not trapped, that state takes the change of the one without it.", "As the Fermi level rises through the gap, the defect's charge seems to go from +2 to +1, then 0. (+2/+1) isn't settled: at a charge of +1, the study in r²SCAN, with self-interaction taken out, traps its electron, and the hybrid binds it less than that study does, and by under 0.6 eV if at all, starting from a structure from that study. (+1/0) isn't settled: at a charge of +1, the study in r²SCAN, with self-interaction taken out, traps its electron, and the hybrid binds it less than that study does, and by under 0.6 eV if at all, starting from a structure from that study. It isn't known whether the defect can turn negative.", "Counting from the valence-band top, the study from r²SCAN's energies, in HSE06's gap of 5.44 eV on r²SCAN's structure, has (+2/+1) at 4.94 eV; (+1/0) not settled. That study's energy at a charge of +1 isn't plain r²SCAN's, whose self-interaction tends to spread a carrier. The trapped electron's energy is taken from its orbital, as calculated in the same structure without that carrier. Not all of that study's levels are settled.", "At a charge of +2, it has 6 O at 2.25 to 2.59 Å, where Li had 6 O at 2.05 to 2.29 Å, and lies 0.5 Å off the site.", "The defect's own relaxation in HSE06 gained 0.02 eV at +2. With self-interaction taken out, the study in r²SCAN traps an electron 0.50 eV from the conduction-band bottom, at a charge of +1. Methods can differ by half an eV or more on such a carrier, even on one structure.", "Where La has a partly filled d or f shell, its levels are less sure, since its starting structures and spins come from semilocal functionals, and a hybrid too can misplace such a shell.", "These further numbers aren't settled. A state at a charge of +1 isn't counted, since a carrier is bound less than in r²SCAN with its self-interaction taken out. If it is counted, then by HSE06's own states, at +2 and +1, (+2/+1) lies 0.18 eV below the conduction-band bottom. The energy of so spread an electron depends on the cell. At its one k-point, the perfect crystal's lowest empty level lies 0.20 eV above the conduction-band bottom, and the electron gains up to 0.16 eV by exchange with itself.", "In such a compound of Ta, HSE06's gap may be too wide as well as too narrow, and the levels' depths err with it."], "on DD-RSH-CAM": ["Our DFT code then relaxed the perfect cell and two of the defect's structures in DD-RSH-CAM, on the same lattice. The perfect cell's atoms moved by up to 0.04 Å, which gained 0.30 eV, and the defect's structures were given the same moves beforehand. The valence-band top and the gap of 6.54 eV are DD-RSH-CAM's by our DFT code for the crystal's own cell, whose atoms were relaxed likewise, but on a k-mesh and with its symmetry kept. That narrowed the gap by 0.01 eV. DD-RSH-CAM's share of exact exchange falls from 100% at short range to 22% at long range, which is the inverse of the crystal's electronic permittivity, and is half way between at 0.3 Å. Where a band edge is made of d levels whose shell isn't full, DD-RSH-CAM's gap can be far too wide: by 1 to 3 eV in the monoxides from MnO to NiO (Liu et al., 2020, J. Phys.: Condens. Matter 32, 015502). In our tests it is 0.7 eV too wide in TiO₂, whose shell is empty, and in LiCoO₂, whose cobalt has no moment, it is 6.5 eV where HSE06 gives 4.2.", "At each structure's end our DFT code searched for a lower electronic state, with the net spin free. The atoms were held in that search, so it can miss a state that is lower only once they have moved. For the states that count it found none more than 0.03 eV lower.", "With r²SCAN, VASP also relaxed the states that are stable or nearly so in a larger supercell, of 190 atoms whose images lie 13.7 Å apart, and corrected them likewise. That changed their energies by +0.06 eV at +2 and −0.11 eV at +1. DD-RSH-CAM wasn't run in that cell, and its energies at those charges are given the same changes. A still larger cell might move a level by up to as much again, either way. Any other charge takes the change of the nearest one that was repeated without a trapped carrier. Where its own electron is spread and not trapped, that state takes the change of the one without it.", "As the Fermi level rises through the gap, the defect's charge goes from +2 to +1, then 0. (+2/+1) lies 5.88 eV above the valence-band top and 0.66 eV below the conduction-band bottom. (+1/0) isn't settled: at a charge of 0, a further electron may well be held like the one before it, but this method can't show by how much. It isn't known whether the defect can turn negative.", "Counting from the valence-band top, the study from r²SCAN's energies, in HSE06's gap of 5.4 eV, has (+2/+1) at 4.94 eV; (+1/0) not settled. That puts (+2/+1) 0.50 eV below HSE06's conduction-band bottom. That study's energy at a charge of +1 isn't plain r²SCAN's, whose self-interaction tends to spread a carrier. The trapped electron's energy is taken from its orbital, as calculated in the same structure without that carrier. Not all of that study's levels are settled.", "At a charge of +2, it has 6 O at 2.26 to 2.59 Å, where Li had 6 O at 2.06 to 2.29 Å, and lies 0.5 Å off the site. At a charge of +1, with one unpaired electron and 51% of the atoms' spin on one Ta, it has 6 O at 2.26 to 2.61 Å, where Li had 6 O at 2.06 to 2.29 Å, and lies 0.4 Å off the site.", "The defect's own relaxation in DD-RSH-CAM gained 0.05 eV at +2 and 0.08 eV at +1. With self-interaction taken out, the study in r²SCAN traps an electron 0.50 eV from the conduction-band bottom, at a charge of +1. Methods can differ by half an eV or more on such a carrier, even on one structure.", "At a charge of +1 the defect can capture a hole from the valence-band top, which frees 5.88 eV. The atoms then move, by 2.0 amu^½ Å in mass-weighted distance, and give 0.86 eV to phonons, so the emission peaks at 5.02 eV. Of that relaxation, 0.36 eV is the correction for the cell's size, mostly for the ions' polarisation beyond it. The motion and its forces are only those within the cell. By the forces that set off that motion, the phonons' mean energy is 87 meV, and so the Huang–Rhys factor is 9.9. That makes the band 0.64 eV wide at half its height in the cold, and 0.67 eV at 300 K. The two states' parabolas cross 7.3 eV up, which is the classical barrier to capture without light. Any error in DD-RSH-CAM's gap passes into these energies. Stiff modes rule the phonons' mean energy, so the Huang–Rhys factor is a lower bound. This hybrid's light, as it's calculated here, wasn't checked against measurement.", "Where La has a partly filled d or f shell, its levels are less sure, since its starting structures and spins come from semilocal functionals, and a hybrid too can misplace such a shell."]}, "run_times": ["HSE06 single point, with a search for lower states, in our DFT code (80 atoms): 482 s on 8 vCPUs (AMD EPYC).", "HSE06 relaxation, with a search for lower states, in our DFT code, 3 runs (80 atoms): 239 to 1,489 s each on 8 vCPUs (AMD EPYC).", "HSE06 band edges of the host in our DFT code (10 atoms): 16 s on 16 vCPUs (AMD EPYC).", "HSE06 relaxation of the host's own cell in our DFT code (10 atoms): 72 s on 8 vCPUs (Intel Xeon).", "HSE06 band edges of the host in our DFT code (10 atoms): 183 s on 8 vCPUs (Intel Xeon).", "DD-RSH-CAM single point, with a search for lower states, in our DFT code, 2 runs (80 atoms): 409 to 613 s each on 8 vCPUs (AMD EPYC, Intel Xeon).", "DD-RSH-CAM relaxation, with a search for lower states, in our DFT code, 3 runs (80 atoms): 610 to 2,285 s each on 8 vCPUs (AMD EPYC).", "DD-RSH-CAM band edges of the host in our DFT code (10 atoms): 32 s on 16 vCPUs (AMD EPYC).", "DD-RSH-CAM relaxation of the host's own cell in our DFT code (10 atoms): 115 s on 8 vCPUs (AMD EPYC).", "DD-RSH-CAM band edges of the host in our DFT code (10 atoms): 120 s on 8 vCPUs (AMD EPYC).", "HSE06 single point of a reference in our DFT code, 2 runs (1 to 4 atoms): 10 to 67 s each on 8 vCPUs (AMD EPYC).", "r²SCAN single point, with a search for lower states, in our DFT code, 3 runs (80 atoms): 46 to 76 s each on 8 vCPUs (AMD EPYC, Intel Xeon).", "r²SCAN single point of a reference in our DFT code, 2 runs (1 to 4 atoms): 3 to 5 s each on 8 vCPUs (AMD EPYC)."]}